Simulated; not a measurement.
{"formula": "Mg3ZnV8O16", "space_group": "C2", "property": "magnetic ground state among collinear orders", "method": {"name": "r²SCAN+U (U = 1 eV on V)", "program": "dft", "known_error": "On oxides and halides with a U in our tests, it told rightly whether a magnet has a net moment or is an antiferromagnet in 158 of 184, missed measured ordered moments by 0.3 μB on average, and gave an order to 10 of 11 that really have none. Its competing phases and elements may have used one too. Put on one zero, their energies agreed within 0.13 meV per atom in nine of ten, but about one magnetic run in fifty ended in another state."}, "notes": ["The moments are spins alone, and a site's is that within a sphere whose radius is about 0.4 of its atom's shortest bond.", "A label such as V4 counts that element's sites, in the structure's order.", "In our tests on oxides, the gap in r²SCAN with a U missed measured ones by 0.5 eV on average, and was about as often too wide as too narrow.", "With a U, an order of the d orbitals can distort a crystal far more than it really does."], "caution": "Some of these results are doubtful; see the notes after them.", "structure": {"cell": {"a": 8.468, "b": 8.34, "c": 8.468, "beta": 90}, "sites": [["Mg", "2a", 0, 0, 0], ["Mg", "4c", 0.2499, 0.2499, 0.749], ["Zn", "2b", 0, 0.4998, 0.5], ["V", "4c", 0.124, 0.1249, 0.3745], ["V", "4c", 0.1238, 0.3755, 0.1258], ["V", "4c", 0.1241, 0.625, 0.874], ["V", "4c", 0.1239, 0.8753, 0.6252], ["O", "4c", 0.1115, 0.8857, 0.3807], ["O", "4c", 0.1118, 0.3854, 0.8806], ["O", "4c", 0.1196, 0.1146, 0.611], ["O", "4c", 0.12, 0.615, 0.1111], ["O", "4c", 0.1307, 0.1357, 0.1385], ["O", "4c", 0.1308, 0.6353, 0.6381], ["O", "4c", 0.1389, 0.3649, 0.3702], ["O", "4c", 0.1388, 0.8648, 0.8693]], "relaxed_in": "r²SCAN+U (U = 1 eV on V)", "starting_structure": "a guess, made by putting other elements into another crystal's structure, and relaxing or resizing it with learned potentials"}, "values": {"magnetic_order": "antiferromagnetic", "kind_of_order_is_decided_in_this_method": true, "net_moment_μB_per_formula_unit": 0.0, "site_moments_μB": {"V4": [1.5, -1.5], "V1": [1.5, -1.5], "V3": [1.5, -1.5], "V2": [1.5, -1.5]}, "list_of_orders": [{"order": "the ground state's order (spins opposed in 2/3 of the V1–V4 pairs at 2.96 Å, 2/3 of the V2–V3 pairs at 2.97 Å and none of the V4–V4 pairs at 5.11 Å)", "energy_meV_per_magnetic_atom": -20}, {"order": "spins opposed in 1/3 of the V1–V4 pairs at 2.96 Å, 1/3 of the V2–V3 pairs at 2.97 Å and none of the V4–V4 pairs at 5.11 Å", "energy_meV_per_magnetic_atom": -20}, {"order": "spins opposed in 2/3 of the V1–V4 pairs at 2.96 Å, 2/3 of the V2–V3 pairs at 2.97 Å and all of the V4–V4 pairs at 5.11 Å", "energy_meV_per_magnetic_atom": -17.6}, {"order": "spins opposed in all of the V1–V4 pairs at 2.96 Å, 2/3 of the V2–V3 pairs at 2.97 Å and none of the V4–V4 pairs at 5.11 Å", "energy_meV_per_magnetic_atom": -6.2}, {"order": "parallel spins", "energy_meV_per_magnetic_atom": 0}]}, "ground_state": {"method": "r²SCAN+U", "program": "dft", "energy_above_hull_meV_per_atom": 0}, "notes_on_the_results": {"notes": ["By their coarse meshes of k-points, the list's energies can be several meV off.", "The crystal's structure is within 0.1 Å of space group C222.", "The crystal's relaxation began in space group P-4m2 with 28 atoms in the primitive cell, and didn't keep that symmetry.", "Spins are parallel out to 2.96 Å, and opposed in all of the V1–V4 pairs at 2.98 Å and in all of the V2–V3 pairs at 2.98 Å. The spins form (210) layers 0.9 Å apart, two up and two down. In the usual tetragonal axes of the undistorted crystal, they are (310) layers.", "This is the lowest state found from 60 collinear starts. The list's distances and energies, per V, are from rougher runs with fewer k-points, on the structure relaxed from parallel spins. With the two compared states relaxed and with the full k-points, this state lies 25 meV per V below parallel spins. The list leaves out further states, from −17.5 up.", "The electrons with a U may settle in several states, and this is the lowest that a search found in this cell. The orbitals with a U have less symmetry than the starting structure, and the atoms were free to follow. A run that starts from free atoms' orbitals, with high parallel spins, ends instead in another insulating state. That lies 12 meV per atom above the lowest state that a search of the orbitals finds, with both on a starting guess that a learned potential had relaxed and DFT hadn't."]}}